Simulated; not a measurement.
{"property": "migration barrier of a dopant or an impurity", "host": "Si", "host_structure": "diamond-cubic", "guest": "As", "defect": "interstitial As", "charge": -1, "unpaired_electrons": 0, "choice_of_charge": "A rough first look in r²SCAN tried the charges +3, +1, 0 and −1. This one was taken as the lowest of those over part of the gap. It needn't be the stable one at a given Fermi level.", "definition": "The highest point of the lowest path that was found on which the guest can travel without end in at least one direction, counted from the defect's lowest form (a form is a relaxed local minimum), at a fixed charge and spin. As for diffusion in equilibrium, the path needn't pass through that form, though a guest that starts there has to get out of it first. The guest may take a host atom's site while that atom stays beside it (within 3.3 Å for the lowest form, unless the path has a lower one, and about 4.7 Å on the way, or 0.3 Å more in the larger cell). It leaves out the energy to form the defect, and any trapping at others.", "method": "Plane-wave PAW DFT in our DFT code, on the host's r²SCAN lattice, with the supercell fixed and all atoms free. Forms were relaxed from many starts and joined by climbing-image elastic bands, in r²SCAN at 420 eV, in 64 sites with 2×2×2 k-points. The search then went on from its low forms and hops in 216 sites with one mean-value k-point. In all it took 64 relaxations and 43 bands in r²SCAN. r²SCAN's barrier is from single points on the deciding structures, at 520 eV with 2×2×2 k-points. HSE06's adds to each of those the change from r²SCAN to HSE06 in the 64-site cell, where both relaxed the forms and the bands. HSE06 had no search of its own. The barrier has no spin polarisation. Single points at 420 eV, with the searches' k-points, then tested the lowest form and the highest saddle against r²SCAN's triplet and, if that lay under 2.5 eV above, against a start with opposite spins. Warnings about magnetism can come from those. A charged cell has a uniform background, and no correction, which would nearly cancel in a barrier. There is no zero-point, thermal, spin–orbit or added dispersion term.", "known_errors": "Against measured barriers of interstitials, r²SCAN missed 13 in covalent semiconductors, mostly silicon, by 0.11 eV on average (at worst 0.75 too low); 5 of H, Li and He in TiO₂, SnO₂ and In₂O₃ by 0.42 eV on average (at worst 1.15 too low); and 10 loosely measured ones, most in nitrides, by 0.43 eV on average (at worst 1.15 too low). HSE06 did about as well. None was of a halogen or in HfO₂, ZrO₂ or Al₂O₃, and a measured barrier can include trapping or be along a harder direction. The search can miss a lower form or path. A second one, with other random starts and twice the effort, moved 3 of 97 barriers by over 0.1 eV. VASP, on the same structures, came within 0.02 eV of 18 r²SCAN barriers of closed-shell defects in hosts with a gap, on average, and 0.11 at worst.", "migration_barrier_eV": {"r2SCAN": 0.61, "HSE06": 0.66}, "r2SCAN_barrier_is_for_travel": "in all three dimensions", "directions": {"about": "These are r²SCAN's as relaxed, and those by extent count from form A. Directions and planes are in the conventional cell, and stand for their equivalents, which together may span more dimensions than one path does. All but the lowest had a lighter search, and so are upper bounds.", "r2SCAN_barriers_by_extent_of_travel_eV": {"in all three dimensions": 0.65}}, "path": {"about": "Structures and energies here are r²SCAN's as relaxed, before the final single points, and energies count from form A. A letter stands for all of a form's copies by symmetry, and a hop may be taken either way. Up to five of the lowest forms are listed, with those on the path. Other atoms than those named may lie well off their sites. A hop's end can differ from its form's energy, since with few k-points the copies do, and since nearly alike structures count as one form.", "forms": {"A": {"r2SCAN_energy_eV": 0.0, "is": "As between the sites. Nearest to the guest are 2 Si at 2.26 to 2.27 Å and 2 Si at 2.60 to 2.64 Å."}, "B": {"r2SCAN_energy_eV": 0.18, "is": "As between the sites, with a displaced Si atom 2.3 Å from it. Nearest to the guest are 3 Si at 2.31 to 2.33 Å."}, "C": {"r2SCAN_energy_eV": 0.93, "is": "As on a site of Si, with a displaced Si atom 2.3 Å from it. Nearest to the guest are 4 Si at 2.33 to 2.42 Å."}, "D": {"r2SCAN_energy_eV": 1.01, "is": "As 0.4 Å from a site of Si, with a displaced Si atom 3.1 Å from it. Nearest to the guest are 4 Si at 2.35 to 2.44 Å."}}, "hops": [{"hop": 1, "between": ["A", "A"], "largest_moves": "Si by 1.1 Å and As by 0.8 Å", "r2SCAN_energies_along_it_eV": [0.0, 0.13, 0.23, 0.65, 0.24, 0.21, 0.17, 0.15], "is_the_highest": true}, {"hop": 2, "between": ["A", "A"], "largest_moves": "As by 1.1 Å", "r2SCAN_energies_along_it_eV": [0.0, 0.02, 0.05, 0.01, 0.0]}], "a_sequence_of_hops_that_repeats": [1, 2], "at_the_highest_saddle": "Nearest to the guest are 3 Si at 2.23 to 2.32 Å."}, "r2SCAN_as_relaxed_by_sites_in_the_supercell_eV": {"64": 0.68, "216": 0.65, "64, for the larger cell's form and saddle": 0.68}, "structures": {"about": "The cells are the host's r²SCAN ones. The atoms are those within 4.5 Å of the guest, in Å from it, as r²SCAN relaxed them. The saddle needn't lie beside the lowest form.", "space_group": "Fd-3m (227)", "conventional_cell_ang": [[5.444, 0.0, 0.0], [0.0, 5.444, 0.0], [0.0, 0.0, 5.444]], "supercell_ang": [[0.0, -16.332, 0.0], [-16.332, 0.0, 0.0], [0.0, 0.0, -16.332]], "lowest_form": ["As 0.00 0.00 0.00", "Si 1.96 0.24 1.09", "Si -0.24 -1.96 -1.11", "Si 0.20 1.37 2.21", "Si -1.38 -0.22 -2.24", "Si -1.21 2.56 0.69", "Si -2.58 1.20 -0.72", "Si -1.33 -3.01 0.63", "Si 3.01 1.32 -0.67", "Si -2.54 -1.48 1.98", "Si 1.47 2.52 -2.01", "Si -1.19 -0.13 3.38", "Si 0.12 1.17 -3.41", "Si 2.95 -1.55 2.12", "Si 1.54 -2.96 -2.15", "Si 0.13 3.93 -0.67", "Si -3.94 -0.14 0.64"], "highest_saddle": ["As 0.00 0.00 0.00", "Si -0.51 2.11 0.52", "Si 0.94 -0.59 2.03", "Si -2.04 -0.57 -0.95", "Si -0.56 -1.78 -2.31", "Si 2.30 -1.79 0.55", "Si 0.97 2.83 -1.02", "Si 2.14 1.11 -2.15", "Si 0.84 -3.03 -0.85", "Si 3.52 -0.28 -0.81", "Si 0.80 -0.27 -3.54", "Si -0.58 -1.75 3.33", "Si -3.34 -1.74 0.56", "Si -2.06 2.68 2.03", "Si 2.13 1.09 3.18", "Si -3.19 1.11 -2.15", "Si -1.90 -3.05 1.89", "Si -0.53 -4.37 0.51"]}, "warnings_in_any_run_including_those_set_aside": {"cutoff_below_recommended": "The cutoff of 420 eV is below the recommended 500 eV.", "barrier_in_doubt": "The path is highest at an end point, so it has no barrier, to the accuracy of force_tolerance.", "neb_end_point": "The last end point has a residual force of 0.108 eV/Å, so the barrier from this end point is underestimated.", "lost_moment": "An atom or the cell lost its initial magnetic moment."}, "run_times": ["a first look at one charge, with several r²SCAN relaxations side by side, in our DFT code (65 atoms): 197 s on 16 vCPUs (AMD EPYC).", "a stretch of the search, which is many r²SCAN relaxations and elastic bands, in our DFT code, 2 runs (65 to 217 atoms): 2,395 to 5,445 s each on 16 vCPUs (AMD EPYC).", "r²SCAN single point, in our DFT code, 2 runs (65 atoms): 23 to 33 s each on 16 vCPUs (AMD EPYC).", "r²SCAN single point, at the higher cutoff and on the finer mesh, in our DFT code, 3 runs (217 atoms): 152 to 158 s each on 16 vCPUs (AMD EPYC).", "relaxations in r²SCAN and then in HSE06, in our DFT code, 2 runs (65 atoms): 154 to 175 s each on 16 vCPUs (AMD EPYC).", "elastic bands in r²SCAN and then in HSE06, with their ends' relaxations, in our DFT code (65 atoms): 727 s on 16 vCPUs (AMD EPYC).", "HSE06 single point, in our DFT code (65 atoms): 80 s on 16 vCPUs (AMD EPYC).", "r²SCAN single points that test a closed shell against spin-polarised states, in our DFT code (217 atoms): 421 s on 16 vCPUs (AMD EPYC).", "r²SCAN and HSE06 single points that test a closed shell against spin-polarised states, in our DFT code, 2 runs (65 atoms): 529 to 671 s each on 16 vCPUs (AMD EPYC)."]}